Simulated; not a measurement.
{"property": "how strain changes a hop's barrier", "host": "WC-type TaN", "formula": "TaN", "defect": "an interstitial H", "symbol": "H_i", "method": "Plane-wave PAW DFT, in a supercell of 96 sites with 5×5×4 k-points, Methfessel–Paxton smearing of 0.2 eV and the defect's own symmetry, at 0 K and without vibrations, dispersion or spin–orbit coupling. The starts are the lowest form and the highest saddle of the lowest path for long-range travel that a search with elastic bands had found in r²SCAN, without strain and with an older build. PBEsol relaxed the atoms to 0.005 eV/Å without strain, and to 0.01 at each strain of the series. The saddle, to twice those forces, came from a minimum-mode search on 2×2×2 k-points that tested its curvature and order once but not its ends, and was mostly followed by relaxations across that mode and our own Newton steps along it. r²SCAN and RPBE each moved the atoms again, without strain. Each method has its own lattice and elastic constants, and its cutoff's middle is 510 eV in PBEsol, 570 eV in r²SCAN and 510 eV in RPBE. Each relaxed cell was searched for lower electronic states of that symmetry. A strained one starts from the unstrained structure and magnetic order, so another form may come lower under strain. Dipoles come from the stress less the perfect supercell's, averaged over the defect's own symmetry.", "known_error": "This kind missed its check against measurements. The main methods missed five measured migration volumes, all small and four of them in metals, by 93% of their mean size on average, and one in its sign. PBEsol came within 15% on average of ten activation volumes of diffusion in Cu, Ag, Au and Al, but those are mostly the vacancy's formation. Five interstitials' anisotropies at rest in bcc metals came within 4% on average, though four were measured only as one range. No compound or saddle's anisotropy was checked. The k-mesh suits the barrier and the migration volume, in which its error mostly cancels, but is coarse for each state's own relaxation volume and dipole. ", "definitions": "Strain and stress are positive in tension. The conventional cell's a lies along x and its b in the plane of x and y, and tensors are listed as xx, yy, zz, yz, xz and xy. The elastic dipole is minus the formation energy's slope in the strain, with the atoms' chemical potentials fixed. The relaxation volume is that energy's slope in the pressure, where 1 Å³ is 6.24 meV/GPa. It's the crystal's change of volume at a fixed number of sites. An atom's listed neighbours are only its nearest, and may leave out bonds that are over about a tenth longer. The barrier is the saddle's energy over the lowest form's, which needn't lie beside it, and leaves out the defect's formation. The migration dipole is the saddle's less the mean over the lowest form's orientations, and a positive migration volume means that pressure raises the barrier. Under biaxial strain the crystal is a film on the named plane with a free face, and under uniaxial stress a bar along the named direction with free sides, both by linear elasticity. Slopes are for the printed orientation under each equivalent plane or direction. The series takes at each sign the one that lowers the energy most, as if the defect could turn, and does so for the form and the saddle separately, so it gives the easiest copy of this hop, which needn't be enough for long-range travel. The barrier's slopes hold only while a strain splits the lowest form's orientations by less than kT.", "notes": ["In this host the slopes under biaxial strain or uniaxial stress may depend on the k-mesh. In three of eight repeats on a finer k-mesh in non-cubic metals, a single defect's slope under biaxial strain or uniaxial stress moved by 12 to 17%, while its volume held.", "Without strain, one such path runs only along one line, or any equivalent one, and the search found none as low that spreads further.", "In r²SCAN the program doubted the state or energy of the lowest form (carriers_across_gap).", "At some strains the program doubted the state or energy of the lowest form (carriers_across_gap).", "In r²SCAN the program doubted the state or energy of the saddle (carriers_across_gap).", "In RPBE the program doubted the state or energy of the saddle (carriers_across_gap).", "At some strains the program doubted the state or energy of the saddle (carriers_across_gap)."], "host_crystal": {"space_group": "P-6m2", "a_b_c_Å": {"PBEsol": [2.924, 2.924, 2.871], "r²SCAN": [2.936, 2.936, 2.885], "RPBE": [2.964, 2.964, 2.913]}, "volume_per_atom_Å3": {"PBEsol": 10.63, "r²SCAN": 10.77, "RPBE": 11.08}, "bulk_modulus_GPa": {"PBEsol": 359, "r²SCAN": 356, "RPBE": 319}, "elastic_constants_in_PBEsol_GPa": {"C11": 666, "C12": 216, "C13": 156, "C33": 852, "C44": 254, "C66": 225}}, "lowest_form": {"structure_in_PBEsol": {"point_group_within_0.04_Å": "-6m2", "in_words": "One H lies between the sites, with 3 Ta at 1.75 Å.", "nearest_atoms_Å": ["H 0.00 0.00 0.00", "Ta 1.52 -0.88 0.00", "Ta 0.00 1.75 0.00", "Ta -1.52 -0.88 0.00"]}, "Bader_charges_and_volumes_in_PBEsol": "H -0.44 e and 3.2 Å³; the perfect host's N -1.57 e and 9.6 Å³; the perfect host's Ta +1.57 e and 11.6 Å³", "elastic_dipole_eV": {"PBEsol": [7.1, 7.1, 0.8, 0.0, 0.0, 0.0], "r²SCAN": [6.9, 6.9, 1.6, 0.0, 0.0, 0.0], "RPBE": [6.8, 6.8, 1.2, 0.0, 0.0, 0.0]}, "relaxation_volume_Å3": {"PBEsol": 2.4, "r²SCAN": 2.4, "RPBE": 2.6}}, "saddle": {"structure_in_PBEsol": {"point_group_within_0.04_Å": "mm2", "in_words": "One H lies between the sites, with 1 N at 1.16 Å and 4 Ta at 2.12 Å.", "nearest_atoms_Å": ["H 0.00 0.00 0.00", "N 1.00 0.58 0.00", "Ta 1.03 -1.14 -1.47", "Ta 1.03 -1.14 1.47", "Ta -0.47 1.46 -1.47", "Ta -0.47 1.46 1.47"]}, "Bader_charges_and_volumes_in_PBEsol": "H +0.30 e and 1.6 Å³", "elastic_dipole_eV": {"PBEsol": [2.1, 4.7, 7.0, 0.0, 0.0, -2.2], "r²SCAN": [2.1, 4.9, 8.6, 0.0, 0.0, -2.4], "RPBE": [2.2, 4.8, 7.8, 0.0, 0.0, -2.2]}, "relaxation_volume_Å3": {"PBEsol": 2.0, "r²SCAN": 2.3, "RPBE": 2.4}}, "hop": {"largest_moves_between_its_ends": "H by (0.0, 0.0, 2.9) Å", "barrier_eV": {"PBEsol": 1.54, "r²SCAN": 1.82, "RPBE": 1.65}, "migration_dipole_eV": {"PBEsol": [-5.0, -2.4, 6.2, 0.0, 0.0, -2.2], "r²SCAN": [-4.7, -2.0, 7.0, 0.0, 0.0, -2.4], "RPBE": [-4.6, -2.0, 6.5, 0.0, 0.0, -2.2]}, "migration_volume_Å3": {"PBEsol": -0.4, "r²SCAN": -0.1, "RPBE": -0.2}, "slopes_of_the_barrier": {"meV_per_%_of_biaxial_strain": {"(0 0 1)": {"PBEsol": 96, "r²SCAN": 91, "RPBE": 88}}, "meV_per_%_of_strain_under_uniaxial_stress": {"[1 0 0], [1 1 0]": {"PBEsol": 50, "r²SCAN": 50, "RPBE": 48}, "[0 1 0]": {"PBEsol": 1, "r²SCAN": -3, "RPBE": -2}}}, "classical_rates_with_an_assumed_prefactor_of_1e13_per_s": {"at_400_°C": {"log10_of_hops_per_s": {"PBEsol": 1.5, "r²SCAN": -0.6, "RPBE": 0.6}, "factor_at_1_GPa_of_pressure": {"PBEsol": 1.0, "r²SCAN": 1.0, "RPBE": 1.0}, "range_of_the_methods_in_decades": 2.1}}}, "agreement_of_the_methods": "Each of the defect's volumes and slopes has 3 methods. Of the 4 that aren't close to zero, they agree on every sign, and their range is a median 9% of the largest size.", "series_in_PBEsol": {"hydrostatic_pressure": {"volume_change_%": [-1.5, 0.0, 1.5], "pressure_GPa": [5.57, 0.0, -5.19], "lowest_form": {"mean_distance_from_H_to_its_3_nearest_Ta_Å": [1.746, 1.755, 1.765]}, "saddle": {"mean_distance_from_H_to_its_1_nearest_N_Å": [1.164, 1.158, 1.154]}, "barrier_eV": [1.524, 1.537, 1.548]}, "biaxial_strain_on_(0 0 1)": {"strain_%": [-2.0, -1.0, 0.0, 1.0, 2.0], "stress_GPa": [-17.87, -8.59, 0.0, 7.93, 15.24], "volume_change_per_unit_strain": 1.63, "lowest_form": {"mean_distance_from_H_to_its_3_nearest_Ta_Å": [1.722, 1.739, 1.755, 1.771, 1.788]}, "saddle": {"mean_distance_from_H_to_its_1_nearest_N_Å": [1.156, 1.157, 1.158, 1.16, 1.162]}, "barrier_eV": [1.319, 1.434, 1.537, 1.627, 1.706]}, "uniaxial_stress_along_[1 0 0]_unless_another_is_named": {"strain_%": [-1.0, 0.0, 1.0], "stress_GPa": [-6.01, 0.0, 5.63], "volume_change_per_unit_strain": 0.58, "lowest_form": {"mean_distance_from_H_to_its_3_nearest_Ta_Å": [1.749, 1.755, 1.761]}, "saddle": {"direction": ["[1 0 0]", null, "[0 1 0]"], "mean_distance_from_H_to_its_1_nearest_N_Å": [1.155, 1.158, 1.154]}, "barrier_eV": [1.486, 1.537, 1.537]}}, "run_times": ["PBEsol relaxation and search for lower states of the perfect supercell, in the DFT code (96 atoms): 102 s on 32 vCPUs (AMD EPYC).", "PBEsol relaxation and search for lower states, in the DFT code (97 atoms): 205 s on 32 vCPUs (AMD EPYC).", "PBEsol relaxations and searches for lower states under strain of the perfect supercell, in the DFT code, 4 runs (96 atoms): 244 to 575 s each on 32 vCPUs (AMD EPYC).", "PBEsol relaxations and searches for lower states under strain, in the DFT code, 3 runs (97 atoms): 405 to 788 s each on 32 vCPUs (AMD EPYC).", "PBEsol saddle search, in the DFT code (97 atoms): 290 s on 32 vCPUs (AMD EPYC).", "PBEsol saddle search and search for lower states, in the DFT code (97 atoms): 334 s on 32 vCPUs (AMD EPYC).", "PBEsol saddle searches and searches for lower states under strain, in the DFT code, 3 runs (97 atoms): 697 to 1,533 s each on 32 vCPUs (AMD EPYC).", "r²SCAN relaxation and search for lower states of the perfect supercell, in the DFT code (96 atoms): 177 s on 32 vCPUs (AMD EPYC).", "r²SCAN relaxation and search for lower states, in the DFT code (97 atoms): 344 s on 32 vCPUs (AMD EPYC).", "r²SCAN saddle search and search for lower states, in the DFT code (97 atoms): 631 s on 32 vCPUs (AMD EPYC).", "RPBE relaxation and search for lower states of the perfect supercell, in the DFT code (96 atoms): 99 s on 32 vCPUs (AMD EPYC).", "RPBE relaxation and search for lower states, in the DFT code (97 atoms): 207 s on 32 vCPUs (AMD EPYC).", "RPBE saddle search and search for lower states, in the DFT code (97 atoms): 502 s on 32 vCPUs (AMD EPYC)."]}